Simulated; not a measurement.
{"formula": "Mg14CrCu", "space_group": "P-6m2", "property": "magnetic ground state among collinear orders", "method": {"name": "r²SCAN", "program": "dft", "known_error": "On metals of V to Ni other than oxides and halides in our tests, it told rightly whether a magnet has a net moment or is an antiferromagnet in 82 of 96, made strong magnets' net moments 14% too large on average, and gave moments to 13 of 22 that have no magnetic order. Its competing phases and elements may have used any of our builds. Put on one zero, their energies agreed within 0.13 meV per atom in nine of ten, but about one magnetic run in fifty ended in another state."}, "notes": ["The moments are spins alone, and a site's is that within a sphere whose radius is about 0.4 of its atom's shortest bond.", "A label such as Mg2 counts that element's sites, in the structure's order.", "r²SCAN puts the magnetic metals Cr, Fe and Co too low in energy beside many of their compounds, so one that has been made can seem unstable, most of all where that element is among its competing phases.", "Plain r²SCAN's moments in the antiferromagnetic metals that we tested were about right where the measured ones are large, but 1 to 2 μB too high where those are about 2 μB or less. Plain r²SCAN also gives moments, small or large, to many metals that have no magnetic order."], "caution": "Some of these results are doubtful; see the notes after them.", "values": {"magnetic_order": "antiferromagnetic", "kind_of_order_is_decided_in_this_method": true, "net_moment_μB_per_formula_unit": 0.0, "site_moments_μB": {"Mg2": [0.03, -0.03, 0.0], "Cr": [4.1, -4.1]}, "list_of_orders": [{"order": "the ground state's order (spins opposed in 2/3 of the Cr–Cr pairs at 6.26 Å and all at 9.93 Å)", "energy_meV_per_magnetic_atom": -72}, {"order": "spins opposed in 2/3 of the Cr–Cr pairs at 6.26 Å and none at 9.93 Å", "energy_meV_per_magnetic_atom": -55}, {"order": "parallel spins", "energy_meV_per_magnetic_atom": 0}, {"order": "spins opposed in none of the Cr–Cr pairs at 6.26 Å and all at 9.93 Å", "energy_meV_per_magnetic_atom": 30}]}, "structure": {"cell": {"a": 6.242, "c": 9.958}, "sites": [["Mg", "2g", 0, 0, 0.2481], ["Mg", "3j", 0.8321, 0.1679, 0], ["Mg", "3k", 0.8349, 0.1651, 0.5], ["Mg", "6n", 0.4946, 0.5054, 0.2558], ["Cr", "1c", "1/3", "2/3", 0], ["Cu", "1d", "1/3", "2/3", 0.5]], "relaxed_in": "r²SCAN", "starting_structure": "a calculated one from the Alexandria database"}, "ground_state": {"method": "r²SCAN", "program": "dft", "energy_above_hull_meV_per_atom": 71}, "notes_on_the_results": {"notes": ["By their coarse meshes of k-points, the list's energies can be several meV off.", "Spins are opposed in 2/3 of the Cr–Cr pairs at 6.24 Å. The spins form alternating (101) layers, 4.8 Å apart. With its spins parallel, the net moment is 4.49 μB per formula unit, which counts the spin outside the spheres too.", "This is the lowest state found from four collinear starts. The list's distances and energies, per Cr, are from rougher runs with fewer k-points, on the structure relaxed from parallel spins. With the two compared states relaxed and with the full k-points, this state lies 69 meV per Cr below parallel spins.", "By our own fit to the orders' energies, the Cr–Cr pairs at 6.26 Å favour opposed spins, yet this order has 1/3 of them parallel. So a non-collinear order, which this search leaves out, is likely to be lower."]}}